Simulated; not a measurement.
{"formula": "Ca3La", "space_group": "P4/nmm", "property": "electric field gradients and quadrupole couplings", "method": {"name": "r²SCAN", "program": "dft", "known_error": "These runs use the DFT code's usual PAW data, as the ground state did."}, "notes": ["The gradients are for atoms at rest. Vzz is the tensor's principal value of largest size. A coupling is the size of eQVzz/h, for the isotope's tabulated quadrupole moment Q (Stone, IAEA, INDC(NDS)-0833, 2021). A site's number counts its element's sites in the structure's order.", "The gradients are those of the magnetic state, whose order, uneven filling of the orbitals or slight distortion can give a site a gradient or an asymmetry that the structure's symmetry forbids. Where it makes a site's atoms differ, the largest is given. An NQR line leaves out the hyperfine field of that order, which would split it.", "The remaining notes are on the crystal's structure and ground state.", "r²SCAN can give a metal moments that are too large, or that the real one lacks, and can choose the wrong order."], "caution": "Some of these results are doubtful; see the notes after them.", "values": {"sites": {"Ca1": {"Vzz_1e21_V_per_m2": 0.09, "asymmetry": 0.05, "isotope": "43Ca", "quadrupole_coupling_size_MHz": 0.086, "highest_NQR_line_MHz": 0.018}, "Ca2": {"Vzz_1e21_V_per_m2": -0.65, "asymmetry": 0.3, "isotope": "43Ca", "quadrupole_coupling_size_MHz": 0.64, "highest_NQR_line_MHz": 0.136}, "Ca3": {"Vzz_1e21_V_per_m2": 0.23, "asymmetry": 0.1, "isotope": "43Ca", "quadrupole_coupling_size_MHz": 0.223, "highest_NQR_line_MHz": 0.048}, "La": {"Vzz_1e21_V_per_m2": 1.04, "asymmetry": 0.43, "Vzz_axis": "at 32° to its shortest bond (to La)", "isotope": "139La", "quadrupole_coupling_size_MHz": 5.16, "highest_NQR_line_MHz": 1.09}}}, "structure": {"origin_choice": 2, "cell": {"a": 3.871, "c": 22.45}, "sites": [["Ca", "2c", 0.25, 0.25, 0.0632], ["Ca", "2c", 0.25, 0.25, 0.3181], ["Ca", "2c", 0.25, 0.25, 0.8104], ["La", "2c", 0.25, 0.25, 0.5557]], "relaxed_in": "r²SCAN", "starting_structure": "a calculated one from the Alexandria database"}, "ground_state": {"method": "r²SCAN", "program": "dft", "energy_above_hull_meV_per_atom": null, "magnetic_order": "antiferromagnetic"}, "notes_on_the_results": {"notes": ["At Ca1, Ca2 and Ca3, a coarser mesh of k-points may change the gradient by up to a quarter, or by 0.04 × 10²¹ V/m² where it is small.", "The remaining notes are on the crystal's structure and ground state.", "Learned potentials relaxed some other structures of this formula and put them higher, and DFT didn't calculate them, so one may still be lower.", "In its magnetic order, a distortion shifts atoms by up to 0.01 Å, which is averaged out in the structure that is given.", "We don't give the energy above the hull, which is in doubt."]}, "run_times": {"this_property": ["r²SCAN single point with electric field gradients (16 atoms, 308 k-points, spin-polarised): 4.1 min on 16 vCPUs (Intel Xeon).", "r²SCAN single point with electric field gradients on a coarser k-mesh as a check (16 atoms, 160 k-points, spin-polarised): 5.3 min on 16 vCPUs (Intel Xeon).", "Together these used 2.5 vCPU-hours."]}}